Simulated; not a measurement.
{"formula": "BaAgGaSn2", "space_group": "I-4m2", "property": "optical response and colour of a metal", "method": {"name": "r²SCAN", "program": "dft", "known_error": "In our tests on 21 metals, its reflectance near 633 nm missed the measured one by 4 percentage points in the median, but by 19 to 28 in copper, TiN and AuAl₂, and in an earlier test by 38 in VN."}, "notes": ["The spectrum is that of independent particles, without local fields or spin–orbit coupling. The free electrons' damping isn't calculated, but taken as 0.1 eV. The transitions between bands are smeared by 0.1 eV, and their lifetimes, which would smooth peaks and dips, are left out.", "A reflectance is a flat surface's at normal incidence, and the colour is that of its mirror reflection in daylight. They and ε are means over polarisations. The film is free-standing and has that mean ε, and the sunlight is AM1.5G. The sphere is far smaller than the wavelength, and a value for a range is a mean over photon energy.", "r²SCAN puts the filled d bands of Ag too high, so any transitions from them begin too low, in a true metal by some tenths of an eV.", "The lowest plasmon is taken as the first energy at which ε₁ rises through zero with an ε₂ under 2, or under 5 if that zero is sharp. The strongest peak of energy loss can lie far higher. Over 8 eV ε₁ often grazes zero, so the plasmon can be many eV wide, and another zero could have counted. Its energy hasn't been tested against measurement."], "structure": {"cell": {"a": 4.905, "c": 11.337}, "sites": [["Ba", "2a", 0, 0, 0], ["Ag", "2c", 0, 0.5, 0.25], ["Ga", "2d", 0, 0.5, 0.75], ["Sn", "4e", 0, 0, 0.3735]], "relaxed_in": "r²SCAN", "starting_structure": "a calculated one from the Alexandria database"}, "values": {"unscreened_plasma_energy_of_free_electrons_eV": 3.25, "least_unscreened_plasma_energy_over_polarisations_eV": 2.75, "polarisation_of_plasmon_and_onset": "across c", "lowest_plasmon_eV": 11.37, "interband_onset_eV": null, "reflectance_percent": {"450 nm": 57, "550 nm": 57, "633 nm": 56, "650 nm": 55}, "permittivity_at_633_nm": {"ε1": 3.1, "ε2": 25}, "interband_ε2": {"0.5 eV": 69, "0.75 eV": 34, "1 eV": 20, "1.25 eV": 26, "1.5 eV": 23, "2 eV": 25, "3 eV": 15, "5 eV": 5.2}, "colour_CIELAB": {"L*": 80, "a*": -1, "b*": 0, "C*": 1}, "sunlight_absorbed_by_an_opaque_piece_percent": 42, "daylight_through_a_10_nm_film_percent": 19, "width_of_hyperbolic_range_eV": 0.0, "absorption_of_a_small_sphere_in_water_um2_per_um3": {"400 to 700 nm": 14, "700 to 1350 nm": 5.7}, "mean_interband_ε2_from_800_to_2500_nm": 31}, "ground_state": {"method": "r²SCAN", "program": "dft", "energy_above_hull_meV_per_atom": 31, "magnetic_order": "none"}, "notes_on_the_results": {"notes": ["The free electrons' plasma energy is 3.25 eV (3.5 across c and 2.7 along c). The plasmon is given for light polarised across c, where the crystal conducts best. That polarisation's ε₁ first rises through zero at 1.20 eV, but with an ε₂ of 17 that is too damped to count as a plasmon. The lowest zero that is sharp, or has little loss, is the plasmon at 11.37 eV.", "For light polarised across c, the ε₂ of the transitions between bands is already over 1 at 0.3 eV, the lowest energy that is looked at, so no onset is given. A clear window, in which it stays under 1 just above the plasmon, is looked for only where the plasmon lies under 5 eV.", "At 633 nm, by axis, ε is 5.0 + 26i across c and −0.61 + 24i along c. Depending on the polarisation, it reflects 55% across c and 57% along c, a contrast of 2 points.", "The absorption of a small sphere of it in water has no strong, clear peak between 0.5 and 5 eV, but rises to 103 μm² per μm³ by 5 eV. The sphere's plasmon needs ε₁ near −3.5 and a small ε₂.", "From 0.45 eV to 1.19 eV, ε₁ is negative for one polarisation and positive for another, and that is the widest of several such stretches. But to count as hyperbolic it has to be larger in size than ε₂ in both, and no such range is 0.05 eV wide. Within that stretch it comes nearest at 0.98 eV, where ε is −12 + 18i across c and 18 + 28i along c."]}, "run_times": {"this_property": ["r²SCAN single point with independent-particle optics (5 atoms, 512 k-points, 79 bands, k·p interpolation between the k-points): 56 s on 4 vCPUs (AMD EPYC)."]}}